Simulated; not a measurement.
{"formula": "Y4Pd3Pt", "space_group": "Pm", "property": "orbital make-up of the electronic states", "method": {"name": "r²SCAN, with Löwdin's projections of the states", "program": "our DFT code", "known_error": "In our tests on 61 crystals, our DFT code and VASP agreed within 0.05 eV on a centre and 1 point on a share nine times in ten, but another choice of orbitals often changes a share by 10 to 60% of itself, and typically moves a centre by 0.1 eV, or by 0.3 for an early metal's d and 0.7 for a metal's p."}, "notes": ["Our DFT code projects the states on free atoms' orbitals, made orthogonal by Löwdin's method, and our own script averages over energy, so counts and shares are approximate.", "A shell's centre is the mean energy of the middle 80% of its filled states, over all its element's atoms, and its marks are the means around their 10% and 90% points. Its count includes its share of the bonds, so a formally empty shell has one too.", "Energies are from the Fermi level, and states are counted down to −12 eV, or −17 for Y 4d. A shell may have gaps between its marks, so its centre is a mean and needn't be a level. Weight in a distant band can pull a mark far out, and the centre too.", "Densities of states are of both spins, and are converged to about 5%, except beside narrow peaks and in dips. Those at the Fermi level are averaged over about 0.1 eV, so beside a steep edge they take in its tail.", "The rest of the states lies in shells that aren't named, such as most elements' outer s, or in no orbital, as between the atoms. Most metals' empty p shells aren't projected on, so their neighbours' counts and shares take in part of that weight.", "The d shell of Y is wide enough to take in part of the neighbours' states, so its weight in the filled states and at the Fermi level can be too high.", "These states are calculated without spin–orbit coupling, which would split Pt 5d."], "structure": {"cell": {"a": 5.549, "b": 4.559, "c": 7.019, "beta": 90.14}, "sites": [["Y", "1a", 0, 0, 0], ["Y", "1a", 0.2109, 0, 0.5083], ["Y", "1b", 0.4946, 0.5, 0.136], ["Y", "1b", 0.7138, 0.5, 0.6379], ["Pd", "1a", 0.5113, 0, 0.8631], ["Pd", "1a", 0.7025, 0, 0.3581], ["Pd", "1b", 0.0041, 0.5, 0.2792], ["Pt", "1b", 0.2029, 0.5, 0.7787]], "relaxed_in": "r²SCAN", "starting_structure": "a calculated one from the Open Quantum Materials Database"}, "values": {"filled_shells": {"Y 4d": {"electrons_per_atom": 1.9, "centre_eV": -2.37, "lower_mark_eV": -4.4, "upper_mark_eV": -0.3}, "Pd 4d": {"electrons_per_atom": 9.3, "centre_eV": -3.4, "lower_mark_eV": -4.3, "upper_mark_eV": -2.4}, "Pt 5d": {"electrons_per_atom": 9.0, "centre_eV": -3.55, "lower_mark_eV": -4.5, "upper_mark_eV": -2.4}}, "states_at_the_fermi_level_per_eV_per_atom": 0.63, "mean_states_per_eV_per_atom_in_ranges_from_the_fermi_level": {"−1.5 to 0 eV": 0.4, "−0.3 to 0 eV": 0.55, "0 to 0.3 eV": 0.64, "0 to 1.5 eV": 0.72}, "shares_at_the_fermi_level_percent": {"Y 4d": 66, "Pd 4d": 6, "Pt 5d": 2, "the rest": 26}, "states_at_the_fermi_level_per_eV_per_atom_of_its_element": {"Y 4d": 0.83, "Pd 4d": 0.1, "Pt 5d": 0.11}}, "ground_state": {"method": "r²SCAN", "program": "our DFT code", "energy_above_hull_meV_per_atom": 0, "magnetic_order": "none"}, "notes_on_the_results": {"notes": ["Within 1.5 eV of the Fermi level the density of states, per eV and atom and averaged over about 0.1 eV, is highest (1.13) at +0.95 eV. It stays above half of that from −0.08 to +1.28 eV. Within 1.5 eV of the Fermi level it is lowest (0.15) at −1.15 eV."]}, "run_times": {"this_property": ["Our DFT code, r²SCAN single point with density of states (8 atoms, 280 k-points, 1,800-point k-mesh for the density of states): 57 s on 16 vCPUs (AMD EPYC)."]}}